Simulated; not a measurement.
{"formula": "KGaH2", "space_group": "Cmcm", "property": "effective masses", "method": {"name": "r²SCAN without spin–orbit coupling or phonons, as the bare bands' conductivity masses, averaged over each edge's carriers at 300 K", "program": "The DFT code and BoltzTraP2 26.3.1", "known_error": "In our tests against HSE06 with spin–orbit coupling, r²SCAN's mean masses were 8% off for the electrons of 12 semiconductors and 13% off for the holes of nine, which were mostly too light."}, "notes": ["A carrier's mass is the harmonic mean over directions.", "The distance to the next band is the least at one k-point, among the states within 0.1 eV of the edge.", "Values are capped at 50 mₑ. A heavier mass is only rough, and the interpolation's noise can make it far too light.", "Coordinates of k are in the reciprocal axes of the conventional cell.", "The remaining notes are on the crystal's structure and ground state.", "The gap in r²SCAN is typically 20 to 30% too narrow, by our tests."], "structure": {"cell": {"a": 5.39, "b": 11.803, "c": 4.522}, "sites": [["K", "4c", 0, 0.1478, 0.25], ["Ga", "4c", 0, 0.4511, 0.25], ["H", "8g", 0.2291, 0.3599, 0.25]], "relaxed_in": "r²SCAN", "starting_structure": "a calculated one from the Materials Cloud three-dimensional crystals database, as copied in the data set Massive Atomic Diversity"}, "values": {"electron_mass_mₑ": 0.15, "electron_masses_by_direction_mₑ": {"along c": 0.059, "along b": 0.58, "along a": 1.0}, "electron_density_of_states_mass_mₑ": 0.31, "effective_density_of_conduction_states_at_300_K_per_cm3": 4.4e+18, "conduction_bottom_at": "zone-boundary point k = (0, 1, 0)", "distance_to_the_next_conduction_band_eV": 0.49, "hole_mass_mₑ": 0.29, "hole_masses_by_direction_mₑ": {"along c": 0.098, "along a": 32, "along b": "over 50"}, "hole_density_of_states_mass_mₑ": 3.8, "effective_density_of_valence_states_at_300_K_per_cm3": 1.9e+20, "valence_top_at": "Γ", "distance_to_the_next_valence_band_eV": 1.56}, "ground_state": {"method": "r²SCAN", "program": "dft", "energy_above_hull_meV_per_atom": 0, "magnetic_order": "none"}, "notes_on_the_results": {"notes": ["The valence band comes within 0.02 eV of its top at the zone-boundary point k = (0, 1, 0) too.", "Holes, whose edge lies at Γ: 0.098 mₑ along c, 32.2 along a and 180 along b, with a harmonic mean of 0.29. Their band comes within 0.02 eV of that edge at the zone-boundary point k = (0, 1, 0), where the gap counts as direct. Their density-of-states mass, with all bands and valleys, is 3.83 mₑ. At the edge's own wavevector, the next band lies 2.33 eV lower. Among the states within 0.1 eV of the edge, that vertical distance falls to about 1.56 eV."]}, "run_times": {"this_property": ["r²SCAN single point with band energies, 2 runs (8 atoms, 75 k-points): 8 s (bands at 79 k-points) and 12 s (bands at 138 k-points) on 4 vCPUs (AMD EPYC).", "r²SCAN single point with band energies, 4 runs (8 atoms, 75 k-points): from 5 s to 8 s (both of those: bands at 320 k-points) on 16 vCPUs (AMD EPYC), summing to 25 s.", "BoltzTraP2, band interpolation and Boltzmann transport (8 atoms, 2 bands, 681 irreducible k-points): 25 s on 4 vCPUs (Intel Xeon).", "Together these used 9.7 vCPU-minutes."]}}